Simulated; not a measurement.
{"formula": "RbLa(CO3)2", "space_group": "C2/c", "property": "band gap", "method": {"name": "HSE06, without phonons or spin–orbit coupling, but for the values that name the coupling", "program": "dft"}, "notes": ["Coordinates of k are in the reciprocal axes of the conventional cell."], "values": {"band_gap_eV": 6.14, "gap_type": "direct", "valence_top_at": "zone-boundary point k = (0, 1, 0)", "conduction_bottom_at": "zone-boundary point k = (0, 1, 0)", "least_direct_gap_eV": 6.14, "band_gap_with_spin_orbit_eV": 6.14}, "structure": {"cell": {"a": 8.959, "b": 9.909, "c": 7.28, "beta": 111.8}, "sites": [["Rb", "4e", 0, 0.1238, 0.25], ["La", "4e", 0, 0.6052, 0.25], ["C", "8f", 0.2317, 0.3837, 0.2625], ["O", "8f", 0.0925, 0.3858, 0.1162], ["O", "8f", 0.1735, 0.2158, 0.7142], ["O", "8f", 0.2339, 0.0162, 0.6174]], "relaxed_in": "r²SCAN", "starting_structure": "a calculated one from the Open Quantum Materials Database"}, "ground_state": {"method": "r²SCAN", "program": "dft", "energy_above_hull_meV_per_atom": 0, "band_gap_eV": 4.88, "magnetic_order": "none"}, "notes_on_the_results": {"notes": ["Spin–orbit coupling doesn't change the gap in r²SCAN on this structure, and so is taken not to change HSE06's."], "on_the_method": {"known_error": "In our tests on 19 crystals other than halides to which it gave over 6 eV, HSE06 missed the measured gap, mostly an edge of absorption, by 0.65 eV on average, and was usually too narrow."}}, "run_times": {"this_property": ["HSE06 single point with band energies (20 atoms, 18 k-points, bands at 4 k-points): 16 s on 16 vCPUs (AMD EPYC).", "r²SCAN+SOC single point with band energies (20 atoms, 36 k-points, with a search for the band edges over many further k-points): 19 s on 16 vCPUs (Intel Xeon).", "Together these used 9.3 vCPU-minutes.", "Of these, the runs added for a study of the band edges with spin–orbit coupling (methods run: r²SCAN+SOC) used 5.1 vCPU-minutes.", "A calculation may also rest on runs that weren't added for it."]}}